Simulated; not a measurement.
{"formula": "La2Ag3ZnSn4", "space_group": "P-4m2", "property": "Bader charges", "method": {"name": "r²SCAN, with Bader's analysis of the density", "program": "our DFT code", "known_error": "In our tests on over 100 crystals, our DFT code's and VASP's mean charges of an element differed by 0.01 e in the median, and by about 0.3 e at most, in perchlorates, where our DFT code's match a calculation with all the electrons."}, "notes": ["Sites are numbered by element in the order of the structure's list, and are given only where an element's atoms differ by 0.05 e or more.", "A Bader charge is not an oxidation state: in a salt it's usually smaller, and in an alloy it also counts how the atoms share the space.", "Our own script averages the atoms' charges, and gives any maximum of the density on a bond between two like atoms of a non-metal or metalloid to those atoms.", "Electrons between the atoms, as in an electride, count as an atom's unless the density has a maximum there.", "The values leave out spin–orbit coupling."], "values": {"mean_charges_e": {"La": 1.54, "Ag": -0.6, "Zn": -0.02, "Sn": -0.32}, "charges_of_unlike_sites_e": {"Ag1": -0.49, "Ag2": -0.65, "Sn1": -0.12, "Sn2": -0.12, "Sn3": -0.52}, "mean_basin_volumes_Å3": {"La": 25.1, "Ag": 22.8, "Zn": 18.1, "Sn": 26.7}}, "structure": {"cell": {"a": 4.556, "c": 11.731}, "sites": [["La", "2g", 0, 0.5, 0.2405], ["Ag", "1a", 0, 0, 0], ["Ag", "2g", 0, 0.5, 0.6414], ["Zn", "1b", 0.5, 0.5, 0], ["Sn", "1c", 0.5, 0.5, 0.5], ["Sn", "1d", 0, 0, 0.5], ["Sn", "2g", 0, 0.5, 0.8674]], "relaxed_in": "r²SCAN", "starting_structure": "a calculated one from the Alexandria database"}, "ground_state": {"method": "r²SCAN", "program": "our DFT code", "energy_above_hull_meV_per_atom": 25, "magnetic_order": "none"}, "run_times": {"this_property": ["Our DFT code, r²SCAN single point with Bader charges (10 atoms, 384 k-points): 52 s on 4 vCPUs (AMD EPYC)."]}}